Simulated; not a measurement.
{"formula": "RbKGeSe2S", "space_group": "C2/m", "property": "spin–orbit splittings at the band edges", "method": {"name": "r²SCAN with spin–orbit coupling", "program": "dft", "known_error": "In our tests on 11 semiconductors with no atom heavier than tellurium, r²SCAN's split-off energies were typically 5% under the measured ones (in Carrier and Wei, arXiv:cond-mat/0403409), while its gaps are usually too narrow, and its spin splittings have had only one test against measurement (Sakano et al., arXiv:1205.3005)."}, "notes": ["The bands, and so the gap, were made self-consistent with spin–orbit coupling, with no atom moved.", "The crystal has an inversion, which with time reversal keeps every level twofold, so no band's spins are split.", "Coordinates of k are in the reciprocal axes of the conventional cell.", "The remaining notes are on the crystal's structure and ground state.", "The gap in r²SCAN+rVV10 is typically 20 to 30% too narrow, by our tests."], "values": {"r²SCAN_gap_without_the_coupling_eV": 1.8, "r²SCAN_gap_with_the_coupling_eV": 1.79, "valence_top_at": "zone-boundary point k = (1, 0, 0)", "conduction_bottom_at": "zone-boundary point k = (1, 0, −0.5)", "valence_spin_splitting_meV": 0, "valence_spin_splitting_coefficient_α_eV_Å": 0, "conduction_spin_splitting_meV": 0, "conduction_spin_splitting_coefficient_α_eV_Å": 0}, "structure": {"cell": {"a": 13.356, "b": 6.96, "c": 9.724, "beta": 125.2}, "sites": [["Rb", "4i", 0.1971, 0, 0.8295], ["K", "4i", 0.4186, 0, 0.6267], ["Ge", "4i", 0.1274, 0, 0.1939], ["Se", "4g", 0, 0.2562, 0], ["Se", "4i", 0.118, 0, 0.4222], ["S", "4i", 0.3048, 0, 0.2357]], "relaxed_in": "r²SCAN+rVV10", "starting_structure": "a calculated one from the Open Quantum Materials Database"}, "ground_state": {"method": "r²SCAN+rVV10", "program": "dft", "energy_above_hull_meV_per_atom": 2, "magnetic_order": "none"}, "notes_on_the_results": {"notes": ["Without the coupling, neither edge is a threefold level that lies clear of the other bands, so no split-off energy is given."]}, "run_times": {"this_property": ["r²SCAN single point, 2 runs (12 atoms): 10 s (30 k-points) and 31 s (108 k-points) on 4 vCPUs (Intel Xeon).", "r²SCAN single point with band energies (12 atoms, 30 k-points, bands at 63 k-points): 15 s on 16 vCPUs (Intel Xeon).", "r²SCAN single point with band energies (12 atoms, 30 k-points, bands at 10 k-points): 11 s on 4 vCPUs (Intel Xeon).", "r²SCAN+SOC single point with band energies (12 atoms, 30 k-points, with a search for the band edges over many further k-points): 31 s on 16 vCPUs (Intel Xeon).", "Together these used 16 vCPU-minutes."]}}